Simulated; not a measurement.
{"material": "amorphous Al₂Si₂O₇ on Ge", "family": "amorphous insulators on silicon, germanium and other cubic channels", "design": {"channel": "Ge", "host": "Al", "guest": "Si", "share": 0.5, "nitrogen": 0}, "what": "one periodic stack of amorphous Al₂Si₂O₇ and Ge(001), with two interfaces", "formula": "Al26Ge88O107Si26", "method": "A stack is periodic, with two abrupt interfaces on Ge(001), and has no native oxide, interlayer, hydrogen or fixed charge. The insulator has just enough extra anions to take the electrons of the faces' cut bonds. The insulator was melted and quenched between the faces by the learned potential PET-MAD, with every mass set to 25 u, under restraints that keep the channel whole, its back bonds free of anions, the anions apart and the film unpolarised. Then r²SCAN relaxed it for up to about eight steps at one k-point, with the channel's inner planes held, and lined up the two sides by the potentials at their atoms. The insulator's edges are medians over 6 cells of the glass alone, which PET-MAD quenched and r²SCAN relaxed. They are from PBE0 with 1/ε∞ of exact exchange, in one snapshot of PET-MAD's zero-point and 300 K vibrations. The channel's edges are HSE06's at r²SCAN's lattice, with the valence edge raised as spin–orbit coupling raises r²SCAN's. The code is our DFT code, but for the channel's lattice and spin–orbit shift and the glass's ε∞, which are VASP's.", "check_against_measurements": {"summary": "This method failed its check, against internal photoemission from one group on 12 channels and photoemission from seven groups on silicon. Between channels, a change in the insulator's conduction edge over the channel's valence edge was 0.68 eV off (root mean square), where 0.5 was allowed and predicting no change gives 0.70. A change of insulator was 0.69 eV off for electrons, against 0.64, and 0.87 for holes, against 0.92. Without silica, both were about twice as far off as predicting no change. Against internal photoemission, the conduction edges of insulators other than silica lay 0.5 eV too low on silicon, on average, and 0.5 eV too high on germanium. Barriers for holes were 0.7 eV too high on average, and Al₂O₃'s and HfO₂'s on silicon 0.9 to 2.3 eV too high. Nine of the alloy channels weren't compared, SiGe among them. The channel's gap, which the barrier for electrons subtracts, is unchecked, as are the density, the permittivity and the bonds.", "properties": {}}, "caveats": ["The potential feels no long-range field, and it sets where the ions near the interface end up, and so the interface's dipole. Melting eight pairs again in r²SCAN moved their mean barriers by up to 0.7 eV, and the standard errors leave that out.", "A stack has a gap if r²SCAN gives it over 0.3 eV at its one k-point. The others are averaged in, and the mean is unsound if they are the majority.", "By our own rule, a cell is partly crystallised if its cations' strongest Bragg peak is over half a perfect crystal's. Glassy ones have 0.15 to 0.4 of it, and some lie between.", "The hybrid's gaps of these glasses can miss those of real films by about 2 eV either way. Silica's is 9.9 eV against a measured 8.9 (Afanas'ev and Stesmans, 2000)."], "against_photoemission": "This very pair wasn't compared. In the check's Al₂O₃ on Ge, the insulator's conduction edge over the channel's valence edge is 0.58 eV above one group's measured value, and the barrier for holes is 0.48 eV above what follows from that group's gap of the insulator. This design may miss by another amount.", "this_stack": {"electron_barrier_ev": 3.842, "hole_barrier_ev": 4.095, "r2scan_gap_at_one_k_point_ev": 0.595}, "mean_of_all_stacks": {"electron_barrier_ev": 4.314, "hole_barrier_ev": 3.623, "percent_with_a_gap": 60.0}, "partly_crystallised": false, "strongest_bragg_peak_of_the_cations": 0.187, "mean_atom_of_the_channel_faces": {"bonds_to_insulator_anions": 2.125, "bonds_to_insulator_cations": 0.188, "bonds_along_the_face": 0.0, "share_with_under_four_bonds": 0.0}, "largest_force_left_ev_angstrom": 0.031, "quench_ps": 13.8, "structure_from_learned_potential": {"lattice_angstrom": [[11.361, 0.0, 0.0], [0.0, 11.361, 0.0], [0.0, 0.0, 33.193]], "sites_fractional": [["Ge", 0.0235, 0.0203, 0.4328], ["Ge", 0.2441, 0.2057, 0.4241], ["Ge", 0.9837, 0.4679, 0.4291], ["Ge", 0.2479, 0.7818, 0.4338], ["Ge", 0.6035, 0.0418, 0.4528], ["Ge", 0.7468, 0.2667, 0.4237], ["Ge", 0.5115, 0.5183, 0.4304], ["Ge", 0.7321, 0.7438, 0.4161], ["Ge", 0.1343, 0.3618, 0.3862], ["Ge", 0.3949, 0.0948, 0.3869], ["Ge", 0.1237, 0.8853, 0.3853], ["Ge", 0.3717, 0.6419, 0.3911], ["Ge", 0.6201, 0.3881, 0.3826], ["Ge", 0.8799, 0.1271, 0.3889], ["Ge", 0.6079, 0.907, 0.3888], ["Ge", 0.8833, 0.6185, 0.3847], ["Ge", 0.9989, 0.2501, 0.3429], ["Ge", 0.2533, 0.0015, 0.3416], ["Ge", 0.0036, 0.7529, 0.3437], ["Ge", 0.2525, 0.5056, 0.3459], ["Ge", 0.4939, 0.247, 0.3441], ["Ge", 0.7523, 0.0052, 0.3442], ["Ge", 0.499, 0.7577, 0.3451], ["Ge", 0.7526, 0.5033, 0.341], ["Ge", 0.125, 0.125, 0.2995], ["Ge", 0.375, 0.375, 0.2995], ["Ge", 0.125, 0.625, 0.2995], ["Ge", 0.375, 0.875, 0.2995], ["Ge", 0.625, 0.125, 0.2995], ["Ge", 0.875, 0.375, 0.2995], ["Ge", 0.625, 0.625, 0.2995], ["Ge", 0.875, 0.875, 0.2995], ["Ge", 0.0, 0.0, 0.2567], ["Ge", 0.25, 0.25, 0.2567], ["Ge", 0.0, 0.5, 0.2567], ["Ge", 0.25, 0.75, 0.2567], ["Ge", 0.5, 0.0, 0.2567], ["Ge", 0.75, 0.25, 0.2567], ["Ge", 0.5, 0.5, 0.2567], ["Ge", 0.75, 0.75, 0.2567], ["Ge", 0.125, 0.375, 0.2139], ["Ge", 0.375, 0.125, 0.2139], ["Ge", 0.125, 0.875, 0.2139], ["Ge", 0.375, 0.625, 0.2139], ["Ge", 0.625, 0.375, 0.2139], ["Ge", 0.875, 0.125, 0.2139], ["Ge", 0.625, 0.875, 0.2139], ["Ge", 0.875, 0.625, 0.2139], ["Ge", 0.0, 0.25, 0.1711], ["Ge", 0.25, 0.0, 0.1711], ["Ge", 0.0, 0.75, 0.1711], ["Ge", 0.25, 0.5, 0.1711], ["Ge", 0.5, 0.25, 0.1711], ["Ge", 0.75, 0.0, 0.1711], ["Ge", 0.5, 0.75, 0.1711], ["Ge", 0.75, 0.5, 0.1711], ["Ge", 0.125, 0.125, 0.1284], ["Ge", 0.375, 0.375, 0.1284], ["Ge", 0.125, 0.625, 0.1284], ["Ge", 0.375, 0.875, 0.1284], ["Ge", 0.625, 0.125, 0.1284], ["Ge", 0.875, 0.375, 0.1284], ["Ge", 0.625, 0.625, 0.1284], ["Ge", 0.875, 0.875, 0.1284], ["Ge", 0.0081, 0.9986, 0.085], ["Ge", 0.2491, 0.2463, 0.0841], ["Ge", 0.9971, 0.5025, 0.0853], ["Ge", 0.2578, 0.7437, 0.0861], ["Ge", 0.4987, 0.0019, 0.0852], ["Ge", 0.7542, 0.2456, 0.0873], ["Ge", 0.4957, 0.5048, 0.0866], ["Ge", 0.7541, 0.7486, 0.0852], ["Ge", 0.1217, 0.3759, 0.0444], ["Ge", 0.3722, 0.1193, 0.04], ["Ge", 0.1311, 0.8612, 0.0437], ["Ge", 0.3749, 0.6225, 0.0394], ["Ge", 0.6258, 0.3765, 0.0511], ["Ge", 0.8868, 0.132, 0.0442], ["Ge", 0.6391, 0.8876, 0.0456], ["Ge", 0.874, 0.6254, 0.0407], ["Ge", 0.9717, 0.2872, 0.0004], ["Ge", 0.2742, 0.9606, 0.9973], ["Ge", 0.002, 0.7508, 0.9987], ["Ge", 0.223, 0.5096, 0.9997], ["Ge", 0.4955, 0.2691, 0.009], ["Ge", 0.7942, 0.9839, 0.0035], ["Ge", 0.5122, 0.7647, 0.0062], ["Ge", 0.7499, 0.4815, 0.0045], ["O", 0.2807, 0.9861, 0.6974], ["O", 0.1043, 0.6041, 0.7722], ["Si", 0.1093, 0.1836, 0.9258], ["Si", 0.5591, 0.1897, 0.9255], ["O", 0.42, 0.8824, 0.985], ["O", 0.3931, 0.6686, 0.767], ["O", 0.7843, 0.2372, 0.8299], ["O", 0.8004, 0.9179, 0.6198], ["Al", 0.3326, 0.1787, 0.5582], ["O", 0.8722, 0.9976, 0.7712], ["O", 0.2336, 0.2239, 0.5946], ["O", 0.9373, 0.533, 0.8257], ["O", 0.8615, 0.2792, 0.6133], ["O", 0.8768, 0.3437, 0.6886], ["Si", 0.5289, 0.8969, 0.8521], ["O", 0.3766, 0.3123, 0.5327], ["Al", 0.1703, 0.8183, 0.92], ["Si", 0.9096, 0.4041, 0.5941], ["O", 0.6341, 0.0801, 0.7768], ["Al", 0.4252, 0.9348, 0.9323], ["O", 0.8847, 0.9031, 0.9008], ["O", 0.2418, 0.2189, 0.7206], ["Si", 0.3591, 0.3796, 0.4919], ["Si", 0.4195, 0.9474, 0.6832], ["Si", 0.0302, 0.493, 0.7918], ["O", 0.2258, 0.0082, 0.8484], ["O", 0.0228, 0.2696, 0.9508], ["O", 0.2086, 0.6582, 0.6261], ["Si", 0.6867, 0.6678, 0.4917], ["O", 0.9718, 0.9409, 0.4739], ["O", 0.8874, 0.3887, 0.5465], ["O", 0.5887, 0.8875, 0.5807], ["O", 0.742, 0.8187, 0.7679], ["O", 0.5329, 0.4394, 0.847], ["Si", 0.5821, 0.6031, 0.9364], ["Si", 0.5031, 0.1009, 0.8006], ["O", 0.8381, 0.3803, 0.8893], ["Al", 0.7127, 0.7574, 0.709], ["O", 0.1028, 0.8674, 0.6635], ["O", 0.7982, 0.8824, 0.541], ["Al", 0.6849, 0.2359, 0.7925], ["O", 0.4549, 0.852, 0.8907], ["Al", 0.1032, 0.5703, 0.9267], ["O", 0.5958, 0.229, 0.9708], ["O", 0.2656, 0.9303, 0.9396], ["O", 0.2994, 0.9029, 0.4617], ["O", 0.4522, 0.095, 0.5781], ["O", 0.7673, 0.5639, 0.5058], ["O", 0.6639, 0.5127, 0.9614], ["Si", 0.7955, 0.2496, 0.8775], ["O", 0.0954, 0.5972, 0.9812], ["Al", 0.2445, 0.5591, 0.6684], ["O", 0.8319, 0.5104, 0.6142], ["O", 0.4468, 0.5633, 0.9313], ["O", 0.8616, 0.3812, 0.454], ["Si", 0.8853, 0.3247, 0.7363], ["O", 0.2531, 0.7861, 0.8207], ["O", 0.7139, 0.9211, 0.7018], ["O", 0.3021, 0.242, 0.838], ["O", 0.2461, 0.4708, 0.49], ["Si", 0.4488, 0.691, 0.7208], ["O", 0.6205, 0.0632, 0.6334], ["O", 0.745, 0.0137, 0.4683], ["O", 0.475, 0.0665, 0.7016], ["Si", 0.565, 0.5741, 0.8485], ["Si", 0.1549, 0.9168, 0.7041], ["O", 0.0518, 0.2252, 0.6591], ["O", 0.2322, 0.4645, 0.9481], ["O", 0.078, 0.4535, 0.8916], ["Al", 0.2673, 0.6507, 0.5782], ["Al", 0.0092, 0.0728, 0.7702], ["O", 0.5888, 0.6763, 0.7213], ["O", 0.8443, 0.1172, 0.6725], ["O", 0.1066, 0.6331, 0.6921], ["Al", 0.1729, 0.3721, 0.859], ["O", 0.368, 0.6111, 0.693], ["Si", 0.0834, 0.6961, 0.7359], ["Si", 0.7392, 0.8523, 0.5833], ["O", 0.882, 0.8582, 0.0054], ["O", 0.3857, 0.0839, 0.7762], ["O", 0.3799, 0.8639, 0.5345], ["Si", 0.1596, 0.8886, 0.832], ["Al", 0.8741, 0.4587, 0.503], ["Al", 0.4907, 0.777, 0.554], ["O", 0.5318, 0.2406, 0.8121], ["O", 0.1239, 0.1328, 0.4489], ["O", 0.4539, 0.2765, 0.9065], ["O", 0.664, 0.8619, 0.8515], ["O", 0.9554, 0.756, 0.7422], ["O", 0.7749, 0.7708, 0.4697], ["Al", 0.8314, 0.9106, 0.4921], ["O", 0.4134, 0.666, 0.5767], ["Al", 0.3417, 0.5777, 0.894], ["Si", 0.9027, 0.2369, 0.6567], ["O", 0.5046, 0.0606, 0.9302], ["Al", 0.4366, 0.3203, 0.8528], ["O", 0.2227, 0.6699, 0.9093], ["O", 0.4195, 0.6363, 0.8477], ["Al", 0.3294, 0.3385, 0.937], ["Si", 0.196, 0.1458, 0.8376], ["Si", 0.5215, 0.0069, 0.6057], ["Si", 0.1539, 0.5759, 0.4965], ["Al", 0.9175, 0.8448, 0.783], ["O", 0.0816, 0.0287, 0.7235], ["Al", 0.9318, 0.4937, 0.8755], ["O", 0.095, 0.835, 0.8728], ["O", 0.1639, 0.6248, 0.5412], ["O", 0.433, 0.929, 0.6358], ["O", 0.5854, 0.7288, 0.9607], ["O", 0.0493, 0.0527, 0.93], ["Si", 0.3804, 0.7319, 0.8091], ["Si", 0.8275, 0.6496, 0.626], ["Al", 0.0802, 0.7246, 0.6464], ["O", 0.2419, 0.2078, 0.9404], ["Si", 0.9055, 0.0306, 0.9187], ["O", 0.6205, 0.1972, 0.4462], ["Si", 0.3622, 0.9664, 0.502], ["O", 0.4365, 0.831, 0.7096], ["O", 0.5901, 0.7228, 0.5188], ["O", 0.8763, 0.7731, 0.8298], ["O", 0.6293, 0.6325, 0.445], ["O", 0.166, 0.6799, 0.4632], ["Al", 0.7285, 0.9725, 0.7519], ["O", 0.8844, 0.1435, 0.8902], ["O", 0.3915, 0.3599, 0.9856], ["O", 0.2931, 0.0789, 0.5179], ["O", 0.6687, 0.2128, 0.8969], ["O", 0.0565, 0.9155, 0.8], ["O", 0.2322, 0.4169, 0.6557], ["O", 0.7556, 0.2971, 0.7528], ["O", 0.9598, 0.6341, 0.9023], ["O", 0.054, 0.801, 0.952], ["O", 0.3366, 0.2912, 0.4542], ["O", 0.4957, 0.0057, 0.4864], ["O", 0.857, 0.383, 0.9865], ["O", 0.3119, 0.4264, 0.8789], ["Al", 0.9418, 0.7779, 0.8792], ["O", 0.7384, 0.7121, 0.593], ["O", 0.8122, 0.0494, 0.9559], ["O", 0.6291, 0.6162, 0.8904], ["Al", 0.3483, 0.1177, 0.7261], ["O", 0.4745, 0.4617, 0.478], ["O", 0.1213, 0.218, 0.876], ["Al", 0.7465, 0.011, 0.6559], ["O", 0.4744, 0.8366, 0.8115], ["O", 0.7842, 0.6829, 0.6714], ["Al", 0.7217, 0.7602, 0.8177], ["O", 0.1068, 0.1453, 0.8017], ["O", 0.0471, 0.4126, 0.6035], ["O", 0.1281, 0.4081, 0.8117], ["O", 0.9582, 0.7006, 0.6194], ["Al", 0.102, 0.1866, 0.7073], ["O", 0.9781, 0.211, 0.7419], ["O", 0.0179, 0.5188, 0.4831], ["O", 0.9538, 0.4343, 0.756], ["O", 0.642, 0.6307, 0.814], ["O", 0.1751, 0.8098, 0.7363], ["Al", 0.1577, 0.3222, 0.6236], ["O", 0.5067, 0.0366, 0.844]]}, "structure_after_r2scan": {"lattice_angstrom": [[11.361, 0.0, 0.0], [0.0, 11.361, 0.0], [0.0, 0.0, 33.193]], "sites_fractional": [["Ge", 0.0276, 0.0125, 0.4309], ["Ge", 0.2473, 0.1965, 0.4214], ["Ge", 0.9837, 0.458, 0.4265], ["Ge", 0.2499, 0.7725, 0.4313], ["Ge", 0.6137, 0.03, 0.4511], ["Ge", 0.7508, 0.2588, 0.421], ["Ge", 0.514, 0.513, 0.4274], ["Ge", 0.7364, 0.7373, 0.4145], ["Ge", 0.1379, 0.3571, 0.3856], ["Ge", 0.3966, 0.0836, 0.3852], ["Ge", 0.1263, 0.8781, 0.384], ["Ge", 0.3749, 0.6373, 0.3898], ["Ge", 0.62, 0.3794, 0.3815], ["Ge", 0.8846, 0.1215, 0.3878], ["Ge", 0.6174, 0.902, 0.3884], ["Ge", 0.8834, 0.6116, 0.3834], ["Ge", 0.9996, 0.2496, 0.3421], ["Ge", 0.251, 0.9996, 0.3401], ["Ge", 0.0021, 0.7504, 0.3425], ["Ge", 0.2515, 0.5042, 0.3449], ["Ge", 0.4898, 0.2415, 0.343], ["Ge", 0.7542, 0.0046, 0.3428], ["Ge", 0.5007, 0.7577, 0.3446], ["Ge", 0.7493, 0.4992, 0.3402], ["Ge", 0.125, 0.125, 0.2995], ["Ge", 0.375, 0.375, 0.2995], ["Ge", 0.125, 0.625, 0.2995], ["Ge", 0.375, 0.875, 0.2995], ["Ge", 0.625, 0.125, 0.2995], ["Ge", 0.875, 0.375, 0.2995], ["Ge", 0.625, 0.625, 0.2995], ["Ge", 0.875, 0.875, 0.2995], ["Ge", 0.0, 0.0, 0.2567], ["Ge", 0.25, 0.25, 0.2567], ["Ge", 0.0, 0.5, 0.2567], ["Ge", 0.25, 0.75, 0.2567], ["Ge", 0.5, 0.0, 0.2567], ["Ge", 0.75, 0.25, 0.2567], ["Ge", 0.5, 0.5, 0.2567], ["Ge", 0.75, 0.75, 0.2567], ["Ge", 0.125, 0.375, 0.2139], ["Ge", 0.375, 0.125, 0.2139], ["Ge", 0.125, 0.875, 0.2139], ["Ge", 0.375, 0.625, 0.2139], ["Ge", 0.625, 0.375, 0.2139], ["Ge", 0.875, 0.125, 0.2139], ["Ge", 0.625, 0.875, 0.2139], ["Ge", 0.875, 0.625, 0.2139], ["Ge", 0.0, 0.25, 0.1711], ["Ge", 0.25, 0.0, 0.1711], ["Ge", 0.0, 0.75, 0.1711], ["Ge", 0.25, 0.5, 0.1711], ["Ge", 0.5, 0.25, 0.1711], ["Ge", 0.75, 0.0, 0.1711], ["Ge", 0.5, 0.75, 0.1711], ["Ge", 0.75, 0.5, 0.1711], ["Ge", 0.125, 0.125, 0.1284], ["Ge", 0.375, 0.375, 0.1284], ["Ge", 0.125, 0.625, 0.1284], ["Ge", 0.375, 0.875, 0.1284], ["Ge", 0.625, 0.125, 0.1284], ["Ge", 0.875, 0.375, 0.1284], ["Ge", 0.625, 0.625, 0.1284], ["Ge", 0.875, 0.875, 0.1284], ["Ge", 0.0077, 0.9995, 0.0844], ["Ge", 0.2504, 0.2437, 0.0837], ["Ge", 0.9977, 0.5006, 0.0849], ["Ge", 0.2575, 0.7441, 0.0851], ["Ge", 0.4993, 0.9992, 0.0846], ["Ge", 0.7536, 0.2455, 0.087], ["Ge", 0.4959, 0.5029, 0.086], ["Ge", 0.7548, 0.7478, 0.0851], ["Ge", 0.1195, 0.37, 0.0435], ["Ge", 0.3733, 0.1165, 0.0385], ["Ge", 0.1284, 0.8607, 0.0423], ["Ge", 0.3722, 0.6181, 0.0377], ["Ge", 0.6243, 0.3736, 0.0492], ["Ge", 0.8825, 0.1286, 0.0425], ["Ge", 0.6379, 0.883, 0.044], ["Ge", 0.8737, 0.6231, 0.0398], ["Ge", 0.9692, 0.2837, 0.9987], ["Ge", 0.2756, 0.9544, 0.9963], ["Ge", 0.0003, 0.7493, 0.9975], ["Ge", 0.2179, 0.5041, 0.9983], ["Ge", 0.4951, 0.2649, 0.0065], ["Ge", 0.7935, 0.9772, 0.0014], ["Ge", 0.5105, 0.7586, 0.0051], ["Ge", 0.7499, 0.479, 0.0032], ["O", 0.2791, 0.9704, 0.6934], ["O", 0.1043, 0.5883, 0.7693], ["Si", 0.1077, 0.1769, 0.9243], ["Si", 0.5576, 0.1807, 0.9233], ["O", 0.4193, 0.878, 0.9838], ["O", 0.3883, 0.6591, 0.7643], ["O", 0.7822, 0.2255, 0.8271], ["O", 0.7997, 0.9019, 0.6184], ["Al", 0.3348, 0.1705, 0.5545], ["O", 0.8712, 0.9835, 0.768], ["O", 0.2342, 0.213, 0.5907], ["O", 0.9364, 0.5237, 0.8231], ["O", 0.8597, 0.2631, 0.6107], ["O", 0.88, 0.3288, 0.6858], ["Si", 0.5245, 0.8857, 0.85], ["O", 0.3747, 0.3059, 0.529], ["Al", 0.1682, 0.8113, 0.9183], ["Si", 0.9066, 0.3887, 0.5917], ["O", 0.633, 0.0655, 0.7742], ["Al", 0.4235, 0.9261, 0.9306], ["O", 0.8823, 0.8993, 0.898], ["O", 0.2421, 0.2028, 0.7165], ["Si", 0.3608, 0.3712, 0.4876], ["Si", 0.4175, 0.933, 0.6789], ["Si", 0.0287, 0.4795, 0.7897], ["O", 0.224, 0.9979, 0.8461], ["O", 0.0207, 0.2629, 0.9491], ["O", 0.206, 0.6415, 0.6233], ["Si", 0.6884, 0.6587, 0.4891], ["O", 0.9761, 0.9287, 0.4711], ["O", 0.8838, 0.3766, 0.544], ["O", 0.5907, 0.8758, 0.5776], ["O", 0.7403, 0.8043, 0.7654], ["O", 0.527, 0.4284, 0.8444], ["Si", 0.5778, 0.5956, 0.9347], ["Si", 0.5018, 0.0882, 0.7979], ["O", 0.8332, 0.373, 0.8858], ["Al", 0.7097, 0.7422, 0.7075], ["O", 0.1, 0.8513, 0.6609], ["O", 0.8049, 0.8619, 0.54], ["Al", 0.6844, 0.2209, 0.7894], ["O", 0.4494, 0.843, 0.8886], ["Al", 0.098, 0.5642, 0.9256], ["O", 0.5947, 0.2228, 0.9682], ["O", 0.2636, 0.9229, 0.9385], ["O", 0.3001, 0.8956, 0.4584], ["O", 0.4559, 0.0856, 0.5739], ["O", 0.768, 0.5521, 0.5009], ["O", 0.6637, 0.5095, 0.9598], ["Si", 0.7927, 0.2412, 0.8747], ["O", 0.0899, 0.5904, 0.9798], ["Al", 0.2406, 0.5434, 0.6664], ["O", 0.8291, 0.4942, 0.6124], ["O", 0.4435, 0.5526, 0.9292], ["O", 0.8627, 0.37, 0.4513], ["Si", 0.8859, 0.3085, 0.7337], ["O", 0.2487, 0.7745, 0.8184], ["O", 0.711, 0.9062, 0.6993], ["O", 0.3039, 0.2275, 0.8351], ["O", 0.2453, 0.4591, 0.4825], ["Si", 0.445, 0.6767, 0.7181], ["O", 0.622, 0.0512, 0.6301], ["O", 0.7513, 0.0068, 0.4709], ["O", 0.4738, 0.0506, 0.6977], ["Si", 0.5598, 0.563, 0.8466], ["Si", 0.154, 0.9013, 0.7013], ["O", 0.0515, 0.2076, 0.6556], ["O", 0.2282, 0.4584, 0.9467], ["O", 0.0723, 0.4475, 0.8902], ["Al", 0.2668, 0.6337, 0.5759], ["Al", 0.0095, 0.0578, 0.7681], ["O", 0.5851, 0.6618, 0.7195], ["O", 0.8435, 0.1022, 0.67], ["O", 0.1044, 0.6187, 0.6896], ["Al", 0.1666, 0.365, 0.8585], ["O", 0.3645, 0.5947, 0.6907], ["Si", 0.0827, 0.6818, 0.7337], ["Si", 0.7397, 0.8363, 0.5818], ["O", 0.8703, 0.8448, 0.998], ["O", 0.386, 0.0692, 0.7726], ["O", 0.3847, 0.8553, 0.5303], ["Si", 0.1571, 0.8783, 0.8302], ["Al", 0.8749, 0.4475, 0.5006], ["Al", 0.4908, 0.7664, 0.5511], ["O", 0.5317, 0.2277, 0.809], ["O", 0.1236, 0.1294, 0.4462], ["O", 0.4519, 0.266, 0.904], ["O", 0.6596, 0.8499, 0.8492], ["O", 0.9553, 0.7421, 0.7403], ["O", 0.7774, 0.7625, 0.4679], ["Al", 0.8379, 0.8992, 0.4918], ["O", 0.4114, 0.656, 0.5735], ["Al", 0.3365, 0.5676, 0.8927], ["Si", 0.9026, 0.2211, 0.6541], ["O", 0.5046, 0.0509, 0.9281], ["Al", 0.4354, 0.3064, 0.8503], ["O", 0.219, 0.662, 0.9075], ["O", 0.4143, 0.625, 0.8455], ["Al", 0.3275, 0.3329, 0.9345], ["Si", 0.1947, 0.1362, 0.8356], ["Si", 0.523, 0.9968, 0.6021], ["Si", 0.1551, 0.5639, 0.4924], ["Al", 0.9158, 0.8314, 0.7809], ["O", 0.0822, 0.0132, 0.7211], ["Al", 0.9271, 0.4877, 0.8733], ["O", 0.0921, 0.8267, 0.8709], ["O", 0.1681, 0.6068, 0.5378], ["O", 0.4314, 0.9194, 0.6311], ["O", 0.577, 0.7227, 0.9582], ["O", 0.0479, 0.046, 0.9281], ["Si", 0.3763, 0.7205, 0.8069], ["Si", 0.8244, 0.6332, 0.6247], ["Al", 0.0775, 0.7086, 0.6439], ["O", 0.24, 0.2016, 0.939], ["Si", 0.9039, 0.0256, 0.9168], ["O", 0.627, 0.186, 0.4431], ["Si", 0.3655, 0.959, 0.4985], ["O", 0.4339, 0.8143, 0.7038], ["O", 0.5907, 0.7114, 0.5162], ["O", 0.873, 0.7639, 0.828], ["O", 0.63, 0.628, 0.4421], ["O", 0.1641, 0.6706, 0.4601], ["Al", 0.7273, 0.9584, 0.7493], ["O", 0.8846, 0.1384, 0.8881], ["O", 0.3912, 0.3542, 0.9827], ["O", 0.2957, 0.0712, 0.5143], ["O", 0.6665, 0.2022, 0.8941], ["O", 0.055, 0.904, 0.7974], ["O", 0.227, 0.4016, 0.6534], ["O", 0.7558, 0.279, 0.7493], ["O", 0.9542, 0.6275, 0.8999], ["O", 0.0511, 0.7921, 0.9495], ["O", 0.3462, 0.2806, 0.4501], ["O", 0.4967, 0.001, 0.482], ["O", 0.8586, 0.3835, 0.984], ["O", 0.3064, 0.415, 0.8782], ["Al", 0.9382, 0.772, 0.8777], ["O", 0.7343, 0.6964, 0.592], ["O", 0.8124, 0.0463, 0.9542], ["O", 0.6239, 0.606, 0.8884], ["Al", 0.3485, 0.102, 0.7228], ["O", 0.475, 0.4565, 0.4747], ["O", 0.1214, 0.2105, 0.8743], ["Al", 0.7448, 0.9962, 0.654], ["O", 0.4701, 0.8253, 0.8093], ["O", 0.7819, 0.6664, 0.6701], ["Al", 0.7185, 0.7484, 0.8158], ["O", 0.103, 0.1338, 0.8002], ["O", 0.0446, 0.3959, 0.6002], ["O", 0.1263, 0.3959, 0.8103], ["O", 0.9548, 0.6842, 0.6172], ["Al", 0.102, 0.1703, 0.7041], ["O", 0.9792, 0.1953, 0.7387], ["O", 0.0177, 0.508, 0.4802], ["O", 0.9524, 0.4184, 0.7542], ["O", 0.6376, 0.6198, 0.8122], ["O", 0.1751, 0.7947, 0.7335], ["Al", 0.1556, 0.3067, 0.6207], ["O", 0.5041, 0.0251, 0.8413]]}, "definitions": "The barrier for holes is the channel's valence edge less the insulator's, and that for electrons is the insulator's conduction edge less the channel's. By our own rule, the glass's valence edge passes over one filled level for every 20 anions, which in oxides usually puts it 0.2 to 0.7 eV under the highest, and with nitrogen can put it further. Its conduction edge passes over up to as many empty levels that are spread over fewer than ten atoms.", "run_times": ["r²SCAN and HSE06 on the channel's crystal in our DFT code (8 atoms): 44 s on 16 vCPUs (Intel Xeon).", "melt, quench and vibrations of the glass with PET-MAD, 6 runs (121 atoms): 1,973 to 2,787 s each on 4 vCPUs (AMD EPYC).", "r²SCAN relaxation of the glass in our DFT code, 6 runs (121 atoms): 88 to 274 s each on 16 vCPUs (AMD EPYC).", "levels of the glass in our DFT code, once with HSE06 and twice with dielectric-dependent PBE0, 6 runs (121 atoms): 221 to 248 s each on 16 vCPUs (AMD EPYC).", "melt and quench of the insulator on the channel with PET-MAD, 10 runs (247 atoms): 1,041 to 1,520 s each on 16 vCPUs (AMD EPYC, Intel Xeon).", "r²SCAN relaxation of the stack in our DFT code, 10 runs (247 atoms): 175 to 383 s each on 16 vCPUs (AMD EPYC, Intel Xeon)."]}